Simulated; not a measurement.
{"material": "amorphous SiO₂/largely crystalline HfO₂ with an oxide layer of 50% Ta and 50% Y, at 3.6×10¹⁴ cations/cm²", "family": "thinner and thicker dipole layers between amorphous silica and largely crystalline hafnia", "design": {"dopant": "Y", "codopant": "Ta", "share": 50, "cations": 4}, "added_cations_1e14_per_cm2": {"Ta": 1.81, "Y": 1.81}, "method": "Learned potentials made this structure. NEP89 quenched the two films, and PET-MAD relaxed them, and then, with every mass set to 25 u, melted the middle of the stack at 5000 K, held it at 3200 K for 4.5 ps, cooled it to 1400 K in 9 ps and then to 100 K, and relaxed it. r²SCAN at 500 eV (PAW, Γ point, dipole correction) then relaxed it for up to 12 steps, towards 0.12 eV/Å. Atoms tagged 0 stayed where the potentials put them, and those tagged 2 moved as one body. The undoped stacks' and crystalline oxides' values were calculated beforehand in the DFT code, with the same PAW files. A threshold shift is the vacuum step of a blank, which is the same stack with a layer of HfO₂, less this stack's. The blank's layer has as many cations as this one. What HSE06 adds to the blank is taken from a blank with eight. No cell was tested for whether bonds still join the silica to the hafnia.", "check_against_measurements": "At this dose the method failed its check. With La, Al and Y, mean shifts from the blank were 0.165 V off, where predicting no shift gives 0.166, though the three came out in the measured order. From the stack with no layer, which wasn't the check's zero, they were 0.05 V off. The measured values were interpolated or scaled from other doses, and the other elements and quantities are unchecked at this one. Measured with Ta alone, in other stacks: about +0.1 V from a cap of unknown dose (Sato et al., VLSI Symposium 2008). Measured with Y alone, in other stacks: −0.14 V for 0.1 nm of its oxide, and −0.22 V for 0.7 nm (Zheng et al., IEEE Transactions on Electron Devices, 2022).", "limits": "There is no silicon channel, gate metal or fixed charge, and the layer was put at the interface by hand. The potentials have no explicit long-range electrostatics. PET-MAD's energies favour large dipoles more than r²SCAN's do, so it probably exaggerates differences between layers. The slab's free faces can set its gap. The melt's height is fixed by an assumed volume for each oxide, which the added thickness mostly repeats.", "note": "This is one small glass. Its step scatters from glass to glass by 0.6 to 1.2 V, depending on the layer, so only the mean of many is a prediction. A state's shares are as the DFT code divides it among the atoms, and another division would give other shares.", "zero_of_the_shifts": "The blank only adds HfO₂ to HfO₂, which should shift nothing, yet its vacuum step lies 0.21 ± 0.05 V from that of the stack with no layer, for an unknown cause. So the zero of these shifts is unsure by about that much, and those from the blank were mostly more negative than the measured ones. This layer's mean shift is negative from the blank and positive from the stack with no layer, so the calculation doesn't show which way it moves a threshold.", "threshold_shift_of_all_cells_V": {"mean": -0.13, "standard_error": 0.082, "cells": 127, "mean_from_the_stack_with_no_layer": 0.084}, "r2SCAN": {"vacuum_step_hafnia_less_silica_eV": -1.796, "slab_gap_eV": 2.807, "highest_filled_state_shares": {"Si": 0.07, "O": 0.93, "Hf": 0.0, "Ta": 0.0, "Y": 0.0}, "lowest_empty_state_shares": {"Si": 0.02, "O": 0.34, "Hf": 0.1, "Ta": 0.55, "Y": 0.0}, "threshold_shift_V": 0.251, "largest_force_left_eV_per_angstrom": 0.103, "dopants": {"Ta": {"effective_coordination_number": 4.85, "oxygen_bond_angstrom": 1.944, "share_of_its_oxygens_on_Si": 0.3, "share_of_its_oxygens_on_Hf": 0.5}, "Y": {"effective_coordination_number": 4.36, "oxygen_bond_angstrom": 2.232, "share_of_its_oxygens_on_Si": 0.6, "share_of_its_oxygens_on_Hf": 0.3}}, "Si_O_Si_bridges": 41, "oxygens_on_one_Si": 14, "O_O_bonds": 0}, "structure_from_the_learned_potentials": {"cell_angstrom": [10.5, 10.5, 28.0], "elements": "Si O Si Si Si O O O O Si O O Si O O O O O Si O O Si O O Si Si O Si O Si O O O O Si O O Si O Si O O O Si Si O Si Si Si O Si O O O Si O O O O O O O O Si O O O O O Si O O O Hf Hf Hf Hf Hf Hf O Hf O Hf O O O O O Hf Hf O O O O Hf O O O Hf O O O O O Hf O O O O Hf Hf Hf Hf O O O O O O O O Hf O Hf O O O Hf O O O O Hf O O O O Hf O Hf O O Hf O O O Ta O Ta O O Y Y O O O", "tags": "111101100011101111100011001001100010010001111001001111000110010000110111121221211111212122211222211112121211212212112211112112211122112222221222111111111111", "positions_angstrom": [[8.53, 8.938, 11.922], [6.934, 8.528, 12.36], [5.646, 8.852, 11.265], [2.582, 7.819, 9.508], [8.864, 7.868, 6.472], [10.265, 1.627, 12.11], [1.062, 5.756, 10.106], [5.533, 2.681, 6.809], [7.373, 4.471, 6.169], [2.384, 2.802, 9.025], [8.217, 10.488, 11.714], [9.36, 4.185, 10.495], [4.756, 5.094, 11.914], [10.433, 10.126, 8.7], [3.305, 9.326, 9.339], [8.86, 1.468, 9.806], [8.81, 8.185, 10.523], [3.355, 1.623, 9.82], [7.738, 7.532, 9.484], [9.747, 3.645, 5.52], [7.304, 3.575, 8.613], [9.928, 2.061, 5.9], [4.405, 8.273, 12.051], [9.525, 8.672, 13.107], [4.35, 5.27, 8.929], [6.373, 3.944, 7.32], [2.121, 7.882, 11.059], [0.784, 9.171, 7.688], [3.167, 4.187, 8.81], [6.339, 4.043, 15.369], [0.388, 4.334, 12.438], [6.188, 0.344, 5.79], [8.029, 0.079, 7.636], [1.421, 7.861, 8.373], [0.532, 4.453, 10.691], [2.064, 2.247, 7.561], [4.922, 0.519, 8.143], [1.083, 1.088, 12.964], [10.311, 8.581, 6.551], [8.949, 4.845, 6.302], [3.718, 6.763, 9.008], [6.171, 5.605, 15.079], [5.136, 0.499, 13.907], [8.476, 4.599, 9.162], [4.122, 0.181, 9.491], [1.906, 10.106, 7.005], [2.13, 1.106, 6.428], [8.81, 1.429, 11.402], [5.07, 1.144, 6.643], [5.334, 5.141, 7.66], [1.053, 3.857, 13.953], [2.41, 7.716, 13.828], [5.158, 10.422, 10.814], [7.71, 5.937, 9.652], [7.746, 10.481, 6.03], [3.649, 1.097, 5.844], [9.071, 6.394, 5.797], [5.119, 5.006, 10.323], [5.876, 6.096, 12.584], [9.815, 1.931, 7.529], [0.899, 1.515, 5.429], [2.275, 0.457, 12.153], [9.45, 4.824, 7.859], [9.256, 0.728, 8.468], [8.181, 7.773, 7.957], [7.981, 8.925, 5.59], [3.352, 5.864, 12.178], [7.849, 2.573, 11.984], [8.751, 1.072, 5.313], [2.987, 7.452, 12.362], [6.285, 8.198, 9.907], [1.198, 3.056, 10.092], [1.821, 6.226, 19.086], [7.036, 9.041, 22.258], [5.398, 2.25, 17.309], [8.786, 6.457, 21.159], [5.283, 1.205, 21.157], [10.301, 10.32, 18.273], [5.284, 6.455, 21.16], [5.262, 8.961, 18.973], [7.06, 10.219, 18.585], [0.06, 6.159, 16.951], [9.594, 9.598, 14.927], [7.087, 1.24, 16.916], [1.782, 10.336, 22.628], [3.361, 8.614, 17.193], [0.039, 5.048, 20.68], [7.043, 3.826, 16.905], [0.035, 9.044, 22.259], [1.784, 6.455, 21.164], [0.031, 10.298, 20.675], [6.58, 9.145, 16.942], [1.92, 3.791, 18.18], [3.532, 10.293, 20.673], [0.035, 3.792, 22.261], [7.036, 2.318, 20.869], [1.782, 2.642, 22.684], [5.308, 1.031, 19.026], [8.821, 2.488, 16.248], [1.728, 4.975, 14.801], [9.781, 0.775, 16.546], [8.786, 7.893, 22.686], [10.473, 8.813, 16.637], [5.284, 10.334, 22.629], [6.89, 5.087, 18.581], [0.036, 7.574, 20.869], [8.372, 7.701, 15.264], [7.791, 10.478, 14.714], [8.782, 10.334, 22.633], [3.404, 5.001, 18.554], [8.786, 1.206, 21.158], [3.535, 9.041, 22.257], [8.95, 7.357, 17.195], [1.784, 7.895, 22.687], [4.74, 3.622, 12.51], [3.8, 6.076, 16.895], [7.036, 10.291, 20.673], [3.534, 7.568, 20.871], [8.757, 0.92, 19.049], [8.803, 5.964, 18.966], [8.741, 8.91, 18.534], [5.168, 7.626, 17.446], [0.034, 2.326, 20.866], [8.825, 3.972, 12.975], [9.553, 3.478, 17.691], [7.035, 7.568, 20.87], [8.781, 5.084, 22.63], [3.651, 10.156, 18.404], [1.735, 0.339, 18.711], [5.123, 3.787, 18.584], [5.284, 2.642, 22.683], [3.531, 5.041, 20.677], [0.258, 4.888, 18.504], [7.006, 6.586, 17.301], [7.032, 5.042, 20.675], [3.534, 2.319, 20.869], [5.282, 5.083, 22.633], [3.533, 3.79, 22.26], [8.786, 2.642, 22.686], [1.782, 1.207, 21.155], [7.578, 3.355, 14.57], [5.285, 7.893, 22.684], [7.035, 3.79, 22.258], [1.784, 5.085, 22.64], [0.498, 0.24, 14.184], [10.064, 3.349, 14.583], [6.908, 6.93, 13.941], [8.344, 5.833, 13.291], [6.025, 10.172, 15.273], [5.705, 8.333, 14.788], [5.018, 3.164, 15.539], [4.06, 1.616, 12.423], [2.026, 6.905, 15.781], [1.858, 2.484, 13.566], [4.508, 0.52, 16.657], [5.263, 6.279, 19.062]]}, "structure_after_r2SCAN": {"cell_angstrom": [10.5, 10.5, 28.0], "elements": "Si O Si Si Si O O O O Si O O Si O O O O O Si O O Si O O Si Si O Si O Si O O O O Si O O Si O Si O O O Si Si O Si Si Si O Si O O O Si O O O O O O O O Si O O O O O Si O O O Hf Hf Hf Hf Hf Hf O Hf O Hf O O O O O Hf Hf O O O O Hf O O O Hf O O O O O Hf O O O O Hf Hf Hf Hf O O O O O O O O Hf O Hf O O O Hf O O O O Hf O O O O Hf O Hf O O Hf O O O Ta O Ta O O Y Y O O O", "tags": "111101100011101111100011001001100010010001111001001111000110010000110111121221211111212122211222211112121211212212112211112112211122112222221222111111111111", "positions_angstrom": [[8.504, 8.849, 11.876], [6.915, 8.423, 12.316], [5.623, 8.796, 11.231], [2.581, 7.82, 9.494], [8.864, 7.868, 6.472], [10.199, 1.563, 12.091], [1.028, 5.721, 10.083], [5.533, 2.681, 6.809], [7.373, 4.471, 6.169], [2.384, 2.802, 9.025], [8.178, 10.396, 11.681], [9.336, 4.149, 10.502], [4.704, 5.01, 11.863], [10.433, 10.126, 8.7], [3.295, 9.326, 9.329], [8.823, 1.444, 9.796], [8.8, 8.137, 10.471], [3.355, 1.613, 9.826], [7.713, 7.498, 9.455], [9.747, 3.645, 5.52], [7.304, 3.575, 8.613], [9.928, 2.061, 5.9], [4.391, 8.2, 12.015], [9.515, 8.528, 13.03], [4.35, 5.27, 8.929], [6.373, 3.944, 7.32], [2.098, 7.859, 11.034], [0.784, 9.171, 7.688], [3.167, 4.187, 8.81], [6.301, 3.843, 15.201], [0.402, 4.245, 12.399], [6.188, 0.344, 5.79], [8.029, 0.079, 7.636], [1.421, 7.861, 8.373], [0.518, 4.417, 10.67], [2.064, 2.247, 7.561], [4.922, 0.519, 8.143], [1.033, 0.972, 12.89], [10.311, 8.581, 6.551], [8.949, 4.845, 6.302], [3.718, 6.763, 9.008], [6.162, 5.413, 14.959], [5.134, 0.31, 13.761], [8.476, 4.586, 9.155], [4.12, 0.172, 9.482], [1.906, 10.106, 7.005], [2.13, 1.106, 6.428], [8.747, 1.343, 11.378], [5.07, 1.144, 6.643], [5.334, 5.141, 7.66], [1.034, 3.729, 13.9], [2.372, 7.642, 13.782], [5.153, 10.373, 10.796], [7.688, 5.908, 9.642], [7.746, 10.481, 6.03], [3.649, 1.097, 5.844], [9.071, 6.394, 5.797], [5.122, 4.945, 10.295], [5.854, 5.984, 12.5], [9.815, 1.931, 7.529], [0.899, 1.515, 5.429], [2.218, 0.353, 12.06], [9.45, 4.824, 7.859], [9.256, 0.728, 8.468], [8.181, 7.773, 7.957], [7.981, 8.925, 5.59], [3.321, 5.809, 12.116], [7.776, 2.484, 11.925], [8.751, 1.072, 5.313], [2.962, 7.396, 12.32], [6.259, 8.157, 9.868], [1.184, 3.022, 10.079], [1.751, 5.979, 18.9], [6.958, 8.742, 22.076], [5.317, 2.016, 17.114], [8.708, 6.158, 20.977], [5.206, 0.906, 20.974], [10.25, 10.081, 18.135], [5.206, 6.156, 20.978], [5.181, 8.711, 18.792], [6.998, 9.991, 18.417], [-0.021, 5.912, 16.795], [9.58, 9.424, 14.847], [7.008, 1.016, 16.73], [1.705, 10.037, 22.445], [3.276, 8.386, 17.033], [-0.039, 4.75, 20.498], [6.987, 3.595, 16.743], [-0.043, 8.745, 22.077], [1.706, 6.156, 20.981], [-0.047, 9.999, 20.493], [6.536, 8.933, 16.799], [1.858, 3.556, 17.974], [3.455, 9.994, 20.49], [-0.043, 3.493, 22.079], [6.958, 2.019, 20.687], [1.704, 2.343, 22.502], [5.238, 0.783, 18.839], [8.771, 2.273, 16.076], [1.736, 4.83, 14.742], [9.704, 0.544, 16.417], [8.708, 7.594, 22.504], [10.472, 8.584, 16.544], [5.206, 10.035, 22.447], [6.818, 4.847, 18.404], [-0.042, 7.275, 20.686], [8.342, 7.534, 15.168], [7.774, 10.277, 14.585], [8.705, 10.036, 22.451], [3.336, 4.766, 18.359], [8.708, 0.907, 20.976], [3.457, 8.742, 22.075], [8.9, 7.127, 17.075], [1.706, 7.596, 22.505], [4.661, 3.54, 12.459], [3.749, 5.862, 16.73], [6.959, 9.992, 20.491], [3.456, 7.269, 20.689], [8.68, 0.676, 18.877], [8.738, 5.707, 18.803], [8.681, 8.678, 18.392], [5.111, 7.398, 17.261], [-0.044, 2.027, 20.684], [8.831, 3.86, 12.856], [9.481, 3.217, 17.549], [6.958, 7.269, 20.688], [8.704, 4.785, 22.448], [3.588, 9.916, 18.234], [1.677, 0.124, 18.591], [5.045, 3.543, 18.394], [5.207, 2.343, 22.501], [3.453, 4.742, 20.495], [0.194, 4.626, 18.324], [6.954, 6.368, 17.164], [6.954, 4.743, 20.493], [3.456, 2.02, 20.687], [5.205, 4.784, 22.451], [3.455, 3.491, 22.078], [8.708, 2.344, 22.504], [1.704, 0.908, 20.973], [7.563, 3.188, 14.425], [5.207, 7.594, 22.501], [6.957, 3.491, 22.076], [1.706, 4.786, 22.458], [0.45, 0.107, 14.099], [10.042, 3.222, 14.509], [6.888, 6.778, 13.849], [8.336, 5.706, 13.19], [5.999, 9.987, 15.14], [5.645, 8.132, 14.699], [4.984, 2.95, 15.346], [3.994, 1.528, 12.4], [1.956, 6.781, 15.699], [1.824, 2.346, 13.514], [4.445, 0.284, 16.477], [5.187, 6.027, 18.88]]}, "run_times": ["melt and quench of 2 cells with the learned potential PET-MAD, 64 runs (156 atoms): 2,221 to 5,518 s each on 4 vCPUs (AMD EPYC, Intel Xeon).", "r²SCAN relaxation, 127 runs (156 atoms): 96 to 543 s each on 16 vCPUs (AMD EPYC, Intel Xeon).", "HSE06 single point, 4 runs (156 atoms): 345 to 803 s each on 16 vCPUs (AMD EPYC, Intel Xeon)."]}